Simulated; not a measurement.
{"formula": "WPd2Cu", "space_group": "P4/mmm", "property": "electric field gradients and quadrupole couplings", "method": {"name": "r²SCAN", "program": "our DFT code", "known_error": "In our tests on 74 crystals, 83 quadrupole couplings of various elements lay typically 10% from the measured ones, and within 25% four times in five, though small ones can be far off."}, "notes": ["The gradients are for atoms at rest. Vzz is the tensor's principal value of largest size. A coupling is the size of eQVzz/h, for the isotope's tabulated quadrupole moment Q (Stone, IAEA, INDC(NDS)-0833, 2021).", "Spin–orbit coupling is left out, which can move the gradients at and beside W. In our tests it moved some heavy elements' by next to nothing, and Bi's in Bi₂Se₃ by over half.", "The gradient at Pd is what is left of large parts that cancel. In our repeats of gradients over 0.3 × 10²¹ V/m² that passed our other checks, our DFT code's and VASP's sizes differed by over a quarter at 3 of 36 sites of Pd and 12 of 55 of Pt.", "We haven't compared a gradient at W with measurement, so the known error doesn't cover it."], "caution": "Some of these results are doubtful; see the notes after them.", "values": {"sites": {"W": {"Vzz_1e21_V_per_m2": 2.89, "asymmetry": 0.0}, "Pd": {"Vzz_1e21_V_per_m2": 0.09, "asymmetry": 0.0, "isotope": "105Pd", "quadrupole_coupling_size_MHz": 1.46, "highest_NQR_line_MHz": 0.438}, "Cu": {"Vzz_1e21_V_per_m2": 1.73, "asymmetry": 0.0, "Vzz_axis": "along c", "isotope": "63Cu", "quadrupole_coupling_size_MHz": 9.21, "highest_NQR_line_MHz": 4.61}}}, "structure": {"cell": {"a": 2.751, "c": 7.476}, "sites": [["W", "1a", 0, 0, 0], ["Pd", "2h", 0.5, 0.5, 0.2601], ["Cu", "1b", 0, 0, 0.5]], "relaxed_in": "r²SCAN", "starting_structure": "a calculated one from the Alexandria database"}, "ground_state": {"method": "r²SCAN", "program": "our DFT code", "energy_above_hull_meV_per_atom": 60, "magnetic_order": "none"}, "notes_on_the_results": {"notes": ["By Löwdin's projections, Cu's d orbitals hold 9.78 electrons, and dxy + dx²−y² − (dxz + dyz)/2 − dz² is +0.02, with z along the axis of Vzz. These counts move charge from anions to cations, so they compare only between sites with like neighbours, and to about 0.03 electron. A positive imbalance makes Vzz more positive, but uneven p orbitals, which aren't counted, often outweigh it.", "At W and Pd, a coarser mesh of k-points may change the gradient by up to a quarter, or by 0.04 × 10²¹ V/m² where it is small."]}, "run_times": {"this_property": ["Our DFT code, r²SCAN single point with electric field gradients (4 atoms, 17,600 k-points): 20 s on 16 vCPUs (AMD EPYC).", "Our DFT code, r²SCAN single point with electric field gradients (4 atoms, 6,776 k-points): 28 s on 4 vCPUs (AMD EPYC).", "Our DFT code, r²SCAN single point (4 atoms, 3,468 k-points): 22 s on 4 vCPUs (AMD EPYC).", "Together these used 8.7 vCPU-minutes."]}}